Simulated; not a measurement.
{"material": "P4/mmm FePd(100) on R-3m Sb(0001)", "family": "joints between two conductors", "design": {"substrate": "Sb", "film": "FePd", "fit": 1}, "method": "One abrupt interface between two stoichiometric slabs in vacuum, at 0 K, with the film strained to the substrate. Indices are on the axes of each space group's standard setting. Each crystal was relaxed beforehand in r²SCAN+rVV10 in VASP. The learned potential PET-MAD ranked its faces and endings, and with D3 chose the arrangement, and but for magnetic metals and some other magnets set the film's thinning and inner displacements and each slab's far face, which DFT holds as they are. r²SCAN+rVV10 in our DFT code (PAW, 480 eV, dipole correction) relaxed up to 6 Å on each side of the interface, and the same atoms of each slab alone, for up to three pairs of endings. The values are those of the pair with the highest work of separation less the cost of its two cuts, which is the potential's less what the bare slabs gain in DFT.", "check_against_measurements": {"summary": "The works were compared with published values for 30 pairs. The 6 pairs of solid elements, whose values rest on estimated surface energies, were 0.27 J/m² off (root mean square), but the 24 of a metal on a carbide, nitride or boride, mostly measured as liquid drops and then raised by 28% (the median by which the solid metals' calculated surface energies exceed their liquids' measured surface tensions), were 1.3 J/m² too high on average, and their differences hardly beat predicting none (1.15 against 1.26 J/m²). The work functions of 41 faces, nearly all of elements, were 0.31 eV off, and 0.11 eV too low on average. Works between other compounds, and the distance, are unchecked. About a fifth of the library was added after this comparison: most of its magnets, ordered alloys and semimetals, every crystal of over 24 atoms, and those with Pr, Nd or a noble gas.", "properties": {"work of separation": {"bar": "missed, with an error in a change of 1.18 J/m², against a bar of 0.45 and 1.44 for predicting no change", "least_change_taken_as_resolved": "1.45 J/m²"}, "contact potential": {"bar": "missed, with an error in a change of 0.41 eV, against a bar of 0.30 and 0.82 for predicting no change", "least_change_taken_as_resolved": "0.45 eV"}}}, "warnings": ["r²SCAN often makes a magnetic metal's moments too large, as it may FePd's.", "Nothing tests how far the two crystals would react in time, or whether this interface could be grown. Other faces, endings or oxygen contents can give very different values."], "caution": "Some of these results are doubtful; see the notes after them.", "substrate": {"formula": "Sb", "space_group": "R-3m", "lattice_lengths_A": [4.33, 4.33, 11.337], "face": "(0001)", "cells_in_the_ending": 1, "outer_planes_before_relaxing": "Sb, Sb at 1.5 Å", "bare_work_function_eV": 4.25}, "film": {"formula": "FePd", "space_group": "P4/mmm", "lattice_lengths_A": [2.7, 2.7, 3.721], "face": "(100)", "cells_in_the_ending": 1, "outer_planes_before_relaxing": "Pd, Fe at 1.3 Å, Pd at 2.7 Å", "on_the_relaxed_bare_face": "each element's outermost atom lies at a depth of 0.0 Å for Pd and 1.3 Å for Fe", "note": "The lattice lengths are the unstrained crystal's, and the bare levels the strained film's.", "bare_work_function_eV": 4.19}, "fit": "8 cells of FePd(100) on 5 of Sb(0001), with [001] along [10-10], in 81.2 Å² and 120 atoms; the film is strained by +0.8% and +0.2% in the plane and −0.5% along its normal", "values": {"work_of_separation_J_per_m2": 1.98, "shortest_distance_across_A": 2.65, "contact_potential_eV": -0.07}, "standard_errors": {}, "definitions": {"work_of_separation_J_per_m2": "The energy to part the interface into two relaxed slabs, with the film still strained.", "shortest_distance_across_A": "The shortest distance between an atom of the substrate and one of the film.", "contact_potential_eV": "The film's work function less the substrate's, on the bare faces that join."}, "search": ["the learned potential PET-MAD, with D3's dispersion, relaxed 32 placings of 2 pairs of endings, and has a work of separation of 2.09 J/m² for this one", "Sb ends, before relaxing and in one cell of its face, in Sb, Sb at 1.5 Å", "FePd ends, before relaxing and in one cell of its face, in Pd, Fe at 1.3 Å, Pd at 2.7 Å", "FePd's (100) is (110) on the fcc-like axes that are often used for it", "the potential has no spin, and was given Cr in place of Fe", "in the search, magnetic FePd kept its bulk's structure throughout"], "other_endings": ["in the same DFT with FePd ending in Fe, Pd at 1.3 Å, Fe at 2.7 Å, which ranks 0.19 J/m² behind: contact potential −0.26 eV and work of separation 1.51 J/m², with a bare work function of 3.99 eV for FePd and Fe–Sb nearest across (its joined cell's furthest atom, of Sb, moved 2.40 Å; less sure, for a rearranged joined cell)"], "bonding": "shortest distance across 2.65 Å (Pd–Sb, the film's atom first); contacts within 1.17 times their covalent radii and 0.7 Å of both atoms' shortest: Pd–Sb 22.2 per nm² at 2.65–2.87 Å, Fe–Sb 3.7 per nm² at 2.95–3.01 Å", "magnetism": ["bulk FePd is ferromagnetic, with 3.2 µB on Fe and 3.5 µB for each formula unit, which came lowest from 6 collinear starts in VASP's r²SCAN before it was relaxed, by 87 meV for each magnetic atom; longer and non-collinear orders weren't tried, and the real crystal's may differ", "in our DFT code's spheres, which differ from VASP's, its magnetic atoms nearest the interface have 3.2 to 3.3 µB on Fe, against 3.4 µB on Fe at the bare face; inside the slab they have 3.3 µB on Fe", "with spins started as in the bulk, the joined cell has 141.1 µB, and its parts 143.1"], "moments_of_the_structures_atoms_bohr_magnetons": [0.01, -0.0, 0.01, -0.0, 0.02, -0.0, 0.05, -0.01, 0.01, 0.0, 0.01, -0.0, 0.02, -0.0, 0.04, -0.02, 0.01, -0.0, 0.01, -0.0, 0.03, -0.0, 0.05, -0.02, 0.01, -0.0, 0.01, -0.0, 0.02, -0.0, 0.04, -0.01, 0.01, -0.0, 0.01, -0.0, 0.03, -0.0, 0.02, -0.02, 3.37, 0.35, 3.26, 0.37, 3.27, 0.37, 3.21, 0.37, 3.25, 0.17, 3.37, 0.35, 3.26, 0.37, 3.27, 0.37, 3.22, 0.38, 3.31, 0.16, 3.37, 0.35, 3.26, 0.37, 3.27, 0.37, 3.23, 0.37, 3.33, 0.17, 3.37, 0.35, 3.26, 0.37, 3.28, 0.37, 3.22, 0.38, 3.28, 0.16, 3.37, 0.35, 3.26, 0.37, 3.27, 0.37, 3.21, 0.36, 3.25, 0.16, 3.37, 0.35, 3.26, 0.37, 3.27, 0.37, 3.22, 0.38, 3.31, 0.19, 3.37, 0.35, 3.26, 0.37, 3.27, 0.37, 3.21, 0.38, 3.29, 0.18, 3.37, 0.35, 3.26, 0.37, 3.27, 0.37, 3.21, 0.36, 3.29, 0.17], "structure": {"cell_A": [[0.0, 7.499, 0.0], [-10.824, -3.75, 0.0], [0.0, 0.0, 40.32]], "symbols": "Sb Sb Sb Sb Sb Sb Sb Sb Sb Sb Sb Sb Sb Sb Sb Sb Sb Sb Sb Sb Sb Sb Sb Sb Sb Sb Sb Sb Sb Sb Sb Sb Sb Sb Sb Sb Sb Sb Sb Sb Fe Pd Fe Pd Fe Pd Fe Pd Fe Pd Fe Pd Fe Pd Fe Pd Fe Pd Fe Pd Fe Pd Fe Pd Fe Pd Fe Pd Fe Pd Fe Pd Fe Pd Fe Pd Fe Pd Fe Pd Fe Pd Fe Pd Fe Pd Fe Pd Fe Pd Fe Pd Fe Pd Fe Pd Fe Pd Fe Pd Fe Pd Fe Pd Fe Pd Fe Pd Fe Pd Fe Pd Fe Pd Fe Pd Fe Pd Fe Pd", "substrate_atoms": 40, "positions_from_the_learned_potential_A": [[-8.66, 0.01, 6.87], [-6.49, 1.25, 8.38], [-8.65, 2.5, 10.7], [-6.49, 3.75, 12.18], [-6.49, 1.25, 14.45], [-8.68, 2.47, 15.98], [-8.62, 0.05, 17.93], [-6.5, 1.21, 19.55], [-4.33, 0.01, 6.87], [-2.16, 1.25, 8.38], [-4.32, 2.5, 10.7], [-2.16, 3.75, 12.18], [-2.16, 1.25, 14.45], [-4.32, 2.44, 16.0], [-4.29, 0.04, 18.06], [-2.17, 1.16, 19.84], [-6.49, 3.75, 6.87], [-4.33, 5.0, 8.38], [-6.49, -1.25, 10.7], [-4.33, -0.0, 12.18], [-4.33, 5.0, 14.45], [-6.48, -1.28, 15.98], [-6.54, 3.8, 17.93], [-4.65, 4.99, 19.83], [-10.82, -3.74, 6.87], [-8.66, -2.49, 8.38], [-10.82, -1.25, 10.7], [-8.66, -0.0, 12.18], [-8.66, -2.5, 14.45], [-0.02, 2.44, 16.0], [-0.04, 0.05, 18.05], [-8.66, -2.54, 19.55], [-2.16, 3.75, 6.87], [-10.82, 1.25, 8.38], [-2.16, 6.25, 10.7], [-0.0, 7.5, 12.18], [-10.82, 1.25, 14.45], [-2.17, 6.22, 15.96], [-2.16, 3.85, 18.56], [-10.51, 1.25, 19.83], [-10.29, 1.21, 33.45], [-0.82, 6.84, 32.1], [-10.29, 1.21, 30.76], [-0.82, 6.84, 29.42], [-10.29, 1.21, 28.08], [-0.82, 6.84, 26.73], [-10.29, 1.21, 25.39], [-0.82, 6.84, 24.05], [-10.29, 1.21, 22.7], [-0.82, 6.84, 21.36], [-10.29, -2.54, 33.45], [-0.82, 3.09, 32.1], [-10.29, -2.54, 30.76], [-0.82, 3.09, 29.42], [-10.29, -2.54, 28.08], [-0.82, 3.09, 26.73], [-10.29, -2.54, 25.39], [-0.82, 3.09, 24.05], [-10.29, -2.54, 22.7], [-0.82, 3.09, 21.36], [-2.17, 4.96, 33.45], [-3.53, -0.66, 32.1], [-2.17, 4.96, 30.76], [-3.53, -0.66, 29.42], [-2.17, 4.96, 28.08], [-3.53, -0.66, 26.73], [-2.17, 4.96, 25.39], [-3.53, -0.66, 24.05], [-2.17, 4.96, 22.7], [-3.53, -0.66, 21.36], [-2.17, 1.21, 33.45], [-3.53, 3.09, 32.1], [-2.17, 1.21, 30.76], [-3.53, 3.09, 29.42], [-2.17, 1.21, 28.08], [-3.53, 3.09, 26.73], [-2.17, 1.21, 25.39], [-3.53, 3.09, 24.05], [-2.17, 1.21, 22.7], [-3.53, 3.09, 21.36], [-4.88, 4.96, 33.45], [-6.23, -0.66, 32.1], [-4.88, 4.96, 30.76], [-6.23, -0.66, 29.42], [-4.88, 4.96, 28.08], [-6.23, -0.66, 26.73], [-4.88, 4.96, 25.39], [-6.23, -0.66, 24.05], [-4.88, 4.96, 22.7], [-6.23, -0.66, 21.36], [-4.88, 1.21, 33.45], [-6.23, 3.09, 32.1], [-4.88, 1.21, 30.76], [-6.23, 3.09, 29.42], [-4.88, 1.21, 28.08], [-6.23, 3.09, 26.73], [-4.88, 1.21, 25.39], [-6.23, 3.09, 24.05], [-4.88, 1.21, 22.7], [-6.23, 3.09, 21.36], [-7.59, -2.54, 33.45], [-8.94, -0.66, 32.1], [-7.59, -2.54, 30.76], [-8.94, -0.66, 29.42], [-7.59, -2.54, 28.08], [-8.94, -0.66, 26.73], [-7.59, -2.54, 25.39], [-8.94, -0.66, 24.05], [-7.59, -2.54, 22.7], [-8.94, -0.66, 21.36], [-7.59, 1.21, 33.45], [-8.94, 3.09, 32.1], [-7.59, 1.21, 30.76], [-8.94, 3.09, 29.42], [-7.59, 1.21, 28.08], [-8.94, 3.09, 26.73], [-7.59, 1.21, 25.39], [-8.94, 3.09, 24.05], [-7.59, 1.21, 22.7], [-8.94, 3.09, 21.36]], "relaxed_positions_A": [[-8.66, 0.01, 6.87], [-6.49, 1.25, 8.38], [-8.65, 2.5, 10.7], [-6.49, 3.75, 12.18], [-6.49, 1.25, 14.45], [-8.69, 2.49, 16.01], [-8.61, 0.02, 18.05], [-6.47, 1.19, 19.65], [-4.33, 0.01, 6.87], [-2.16, 1.25, 8.38], [-4.32, 2.5, 10.7], [-2.16, 3.75, 12.18], [-2.16, 1.25, 14.45], [-4.34, 2.45, 16.01], [-4.32, 0.03, 18.07], [-2.19, 1.14, 19.89], [-6.49, 3.75, 6.87], [-4.33, 5.0, 8.38], [-6.49, -1.25, 10.7], [-4.33, 0.0, 12.18], [-4.33, 5.0, 14.45], [-6.46, -1.25, 16.02], [-6.55, 3.77, 18.04], [-4.75, 5.1, 19.95], [-10.82, -3.74, 6.87], [-8.66, -2.49, 8.38], [-10.82, -1.25, 10.7], [-8.66, 0.0, 12.18], [-8.66, -2.5, 14.45], [0.01, 2.45, 16.0], [-0.04, 0.05, 18.1], [-8.68, -2.56, 19.65], [-2.16, 3.75, 6.87], [-10.82, 1.25, 8.38], [-2.16, 6.25, 10.7], [0.0, 7.5, 12.18], [-10.82, 1.25, 14.45], [-2.16, 6.24, 15.95], [-2.17, 3.85, 18.91], [-10.42, 1.34, 19.95], [-10.29, 1.27, 33.53], [-0.82, 6.9, 32.19], [-10.29, 1.27, 30.85], [-0.82, 6.9, 29.51], [-10.29, 1.27, 28.16], [-0.82, 6.9, 26.82], [-10.3, 1.27, 25.48], [-0.82, 6.91, 24.15], [-10.32, 1.26, 22.9], [-0.8, 6.96, 21.46], [-10.29, -2.48, 33.53], [-0.82, 3.15, 32.19], [-10.29, -2.48, 30.85], [-0.82, 3.15, 29.51], [-10.29, -2.48, 28.16], [-0.82, 3.15, 26.82], [-10.28, -2.47, 25.47], [-0.82, 3.14, 24.11], [-10.24, -2.46, 22.84], [-0.83, 3.14, 21.35], [-2.17, 5.02, 33.53], [-3.53, -0.6, 32.19], [-2.17, 5.02, 30.85], [-3.53, -0.6, 29.51], [-2.17, 5.02, 28.16], [-3.53, -0.6, 26.82], [-2.18, 5.02, 25.45], [-3.53, -0.59, 24.15], [-2.17, 5.03, 22.82], [-3.55, -0.54, 21.47], [-2.17, 1.27, 33.53], [-3.53, 3.15, 32.19], [-2.17, 1.27, 30.85], [-3.53, 3.15, 29.51], [-2.17, 1.27, 28.16], [-3.53, 3.15, 26.82], [-2.18, 1.28, 25.48], [-3.53, 3.14, 24.11], [-2.18, 1.29, 22.89], [-3.51, 3.15, 21.35], [-4.88, 5.02, 33.53], [-6.23, -0.6, 32.19], [-4.88, 5.02, 30.85], [-6.23, -0.6, 29.51], [-4.88, 5.02, 28.16], [-6.23, -0.6, 26.82], [-4.87, 5.02, 25.48], [-6.24, -0.62, 24.17], [-4.86, 5.01, 22.9], [-6.25, -0.71, 21.49], [-4.88, 1.27, 33.53], [-6.23, 3.15, 32.19], [-4.88, 1.27, 30.85], [-6.23, 3.15, 29.51], [-4.88, 1.27, 28.16], [-6.23, 3.15, 26.82], [-4.89, 1.28, 25.47], [-6.24, 3.17, 24.14], [-4.93, 1.29, 22.84], [-6.24, 3.19, 21.43], [-7.59, -2.48, 33.53], [-8.94, -0.6, 32.19], [-7.59, -2.48, 30.85], [-8.94, -0.6, 29.51], [-7.59, -2.48, 28.16], [-8.94, -0.6, 26.82], [-7.6, -2.48, 25.49], [-8.94, -0.58, 24.14], [-7.65, -2.48, 22.87], [-8.93, -0.56, 21.42], [-7.59, 1.27, 33.53], [-8.94, 3.15, 32.19], [-7.59, 1.27, 30.85], [-8.94, 3.15, 29.51], [-7.59, 1.27, 28.16], [-8.94, 3.15, 26.82], [-7.58, 1.28, 25.49], [-8.94, 3.13, 24.17], [-7.53, 1.26, 22.87], [-8.92, 3.04, 21.49]], "largest_force_eV_per_A": 0.039}, "notes_on_the_results": {"warnings": ["Sb has few states at its Fermi level, which its faces, strain or doping can therefore move, and it's calculated without spin–orbit coupling."]}, "run_times": ["structure search with the learned potential PET-MAD and D3 (120 atoms): 189 s on 16 vCPUs (AMD EPYC).", "r²SCAN+rVV10 relaxation of a slab in our DFT code, 5 runs (40 to 120 atoms): 26 to 2,250 s each on 16 vCPUs (AMD EPYC, Intel Xeon).", "r²SCAN+rVV10 single point of a slab in our DFT code, 4 runs (80 to 120 atoms): 146 to 535 s each on 60 vCPUs (AMD EPYC, Intel Xeon).", "r²SCAN+rVV10 single point of a slab in our DFT code (40 atoms): 42 s on 16 vCPUs (AMD EPYC)."]}